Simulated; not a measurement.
{"series": "Permittivity and gap: anatase TiO₂ with 1 M for Ti and 2 Ta for Ti in 8 formula units, in the lowest arrangement found, stress-free", "what_changes": "M", "about": "These values are gathered from the members' own records, and the series may have further members that aren't given here. A pair of members is compared in the methods that have both. The methods disagree on it if two put it in opposite orders, each by more than any stated margin, and it's otherwise too close to tell if one is within that margin. Signs are counted likewise. A percentage is null where the mean size is within the margin. Agreement between methods doesn't show that they're right.", "quantities": [{"quantity": "1000 over the mean static permittivity", "methods_and_checks": ["DFT in VASP at 0 K, in small ordered cells, from structures that the learned potential PET-MAD proposed. Each functional has its own relaxations. A ferroelectric cell's permittivity is that of one frozen domain. So a dopant or strain that makes it more polar can lower it here, and yet raise it at room temperature, by bringing the Curie point nearer. No such permittivity has a check against measurements. Of the checks against measurements that bear on such cells, r²SCAN+rVV10 passed 1 and missed 3, as the members' records say. It missed the check of changes with doping and alloying. A doped cell is one arrangement in one shape of cell, either of which can decide the sign of a change."], "members": [{"member": "Ba", "note": "By formal charges, its ions' shifts give a polarisation in µC/cm² of 5.8 in r²SCAN+rVV10, 5.6 in PBEsol and 6.1 in the LDA.", "r²SCAN+rVV10": 32.5, "PBEsol": 29.8, "LDA": 32.4}, {"member": "Be", "note": "As the cell repeats, its added Ta and Be atoms form endless sheets of sites under 4 Å apart. By formal charges, its ions' shifts give a polarisation in µC/cm² of 10.2 in r²SCAN+rVV10, 9.8 in PBEsol and 9.3 in the LDA. Its own record lists a doubt.", "r²SCAN+rVV10": 26.8, "PBEsol": 24.2, "LDA": 28.8}, {"member": "Ca", "note": "By formal charges, its ions' shifts give a polarisation in µC/cm² of 9.8 in r²SCAN+rVV10, 9.7 in PBEsol and 9.7 in the LDA. Its own record lists a doubt.", "r²SCAN+rVV10": 27.0, "PBEsol": 25.5, "LDA": 22.7}, {"member": "Mg", "note": "As the cell repeats, its added Ta and Mg atoms form endless sheets of sites under 4 Å apart. By formal charges, its ions' shifts give a polarisation in µC/cm² of 2.4 in r²SCAN+rVV10, 2.5 in PBEsol and 2.5 in the LDA. Its own record lists a doubt.", "r²SCAN+rVV10": 18.8, "PBEsol": 13.2, "LDA": 22.1}, {"member": "Pb", "note": "By formal charges, its ions' shifts give a polarisation in µC/cm² of 3.4 in r²SCAN+rVV10, 4.8 in PBEsol and 11.1 in the LDA. The anatase cell ends in another form in the LDA than in r²SCAN+rVV10 and PBEsol, so their values are for different structures, in which some distances differ by about 0.9 Å or more, even at one volume. Its own record lists a doubt.", "r²SCAN+rVV10": 28.7, "PBEsol": 26.7, "LDA": 27.9}, {"member": "Sr", "note": "By formal charges, its ions' shifts give a polarisation in µC/cm² of 10.4 in r²SCAN+rVV10, 10.2 in PBEsol and 11.1 in the LDA. Its own record lists a doubt.", "r²SCAN+rVV10": 26.2, "PBEsol": 24.0, "LDA": 28.5}, {"member": "Zn", "note": "As the cell repeats, its added Ta and Zn atoms form endless sheets of sites under 4 Å apart. By formal charges, its ions' shifts give a polarisation in µC/cm² of 2.1 in r²SCAN+rVV10, 2.2 in PBEsol and 2.1 in the LDA. Its own record lists a doubt.", "r²SCAN+rVV10": 18.6, "PBEsol": 14.8, "LDA": 22.8}], "agreement": {"margin": 0.4, "all methods": {"on_each_member's_sign": {"agree": 7, "disagree": 0}, "on_each_pair's_order": {"agree": 14, "disagree": 4, "too_close_to_tell": 3}}, "PBEsol against r²SCAN+rVV10": {"on_each_member's_sign": {"agree": 7, "disagree": 0}, "on_each_pair's_order": {"agree": 18, "disagree": 0, "too_close_to_tell": 3}, "mean_difference": -2.91, "mean_absolute_difference_as_percent_of_the_mean_size": 11.4, "mean_absolute_difference_in_changes_between_members_as_percent_of_their_mean_size": 26.3}, "LDA against r²SCAN+rVV10": {"on_each_member's_sign": {"agree": 7, "disagree": 0}, "on_each_pair's_order": {"agree": 14, "disagree": 3, "too_close_to_tell": 4}, "mean_difference": 0.943, "mean_absolute_difference_as_percent_of_the_mean_size": 9.5, "mean_absolute_difference_in_changes_between_members_as_percent_of_their_mean_size": 57.9}}}, {"quantity": "the permittivity between fields of ±1 MV/cm along the most polarisable axis", "methods_and_checks": ["DFT in VASP at 0 K, in small ordered cells, from structures that the learned potential PET-MAD proposed. Each functional has its own relaxations. Of the checks against measurements that bear on such cells, r²SCAN+rVV10 passed none and missed 1, as the members' records say. A doped cell is one arrangement in one shape of cell, either of which can decide the sign of a change."], "members": [{"member": "Ba", "r²SCAN+rVV10": 35.5, "PBEsol": 39.3, "LDA": 35.8}, {"member": "Be", "note": "As the cell repeats, its added Ta and Be atoms form endless sheets of sites under 4 Å apart. Its own record lists a doubt.", "r²SCAN+rVV10": 48.3, "PBEsol": 54.3, "LDA": 43.9}, {"member": "Ca", "note": "Its own record lists a doubt.", "r²SCAN+rVV10": 82.5, "PBEsol": 93.4, "LDA": 67.8}, {"member": "Mg", "note": "As the cell repeats, its added Ta and Mg atoms form endless sheets of sites under 4 Å apart. Its own record lists a doubt.", "r²SCAN+rVV10": 65.1, "PBEsol": 74.3, "LDA": 55.4}, {"member": "Pb", "note": "The anatase cell ends in another form in the LDA than in r²SCAN+rVV10 and PBEsol, so their values are for different structures, in which some distances differ by about 0.9 Å or more, even at one volume. Its own record lists a doubt.", "r²SCAN+rVV10": 39.4, "PBEsol": 43.0, "LDA": 47.5}, {"member": "Sr", "note": "Its own record lists a doubt.", "r²SCAN+rVV10": 60.5, "PBEsol": 85.9, "LDA": 48.1}, {"member": "Zn", "note": "As the cell repeats, its added Ta and Zn atoms form endless sheets of sites under 4 Å apart. Its own record lists a doubt.", "r²SCAN+rVV10": 64.4, "PBEsol": 73.7, "LDA": 54.9}], "agreement": {"margin": 2.0, "all methods": {"on_each_member's_sign": {"agree": 7, "disagree": 0}, "on_each_pair's_order": {"agree": 16, "disagree": 3, "too_close_to_tell": 2}}, "PBEsol against r²SCAN+rVV10": {"on_each_member's_sign": {"agree": 7, "disagree": 0}, "on_each_pair's_order": {"agree": 18, "disagree": 2, "too_close_to_tell": 1}, "mean_difference": 9.74, "mean_absolute_difference_as_percent_of_the_mean_size": 17.2, "mean_absolute_difference_in_changes_between_members_as_percent_of_their_mean_size": 39.8}, "LDA against r²SCAN+rVV10": {"on_each_member's_sign": {"agree": 7, "disagree": 0}, "on_each_pair's_order": {"agree": 18, "disagree": 1, "too_close_to_tell": 2}, "mean_difference": -6.04, "mean_absolute_difference_as_percent_of_the_mean_size": 14.9, "mean_absolute_difference_in_changes_between_members_as_percent_of_their_mean_size": 47.5}}}, {"quantity": "the gap, in eV", "methods_and_checks": ["DFT in VASP at 0 K, in small ordered cells, from structures that the learned potential PET-MAD proposed. Each functional has its own relaxations, but for the hybrids and any G₀W₀, which are on the r²SCAN+rVV10 structures. Of the checks against measurements that bear on such cells, HSE06 passed 1 and missed none, as the members' records say. A doped cell is one arrangement in one shape of cell, either of which can decide the sign of a change."], "members": [{"member": "Ba", "r²SCAN+rVV10": 2.29, "PBEsol": 1.91, "LDA": 1.83, "HSE06": 3.43, "dielectric-dependent hybrid": 3.6}, {"member": "Be", "note": "As the cell repeats, its added Ta and Be atoms form endless sheets of sites under 4 Å apart. Its own record lists a doubt.", "r²SCAN+rVV10": 2.65, "PBEsol": 2.24, "LDA": 2.25, "HSE06": 3.8, "dielectric-dependent hybrid": 3.82}, {"member": "Ca", "note": "Its own record lists a doubt.", "r²SCAN+rVV10": 2.51, "PBEsol": 2.12, "LDA": 2.07, "HSE06": 3.64, "dielectric-dependent hybrid": 3.74}, {"member": "Mg", "note": "As the cell repeats, its added Ta and Mg atoms form endless sheets of sites under 4 Å apart. Its own record lists a doubt.", "r²SCAN+rVV10": 2.56, "PBEsol": 2.16, "LDA": 2.13, "HSE06": 3.69, "dielectric-dependent hybrid": 3.72}, {"member": "Pb", "note": "The anatase cell ends in another form in the LDA than in r²SCAN+rVV10 and PBEsol, so their values are for different structures, in which some distances differ by about 0.9 Å or more, even at one volume. Its own record lists a doubt.", "r²SCAN+rVV10": 1.89, "PBEsol": 1.54, "LDA": 1.4, "HSE06": 2.8, "dielectric-dependent hybrid": 2.91}, {"member": "Sr", "note": "Its own record lists a doubt.", "r²SCAN+rVV10": 2.56, "PBEsol": 2.14, "LDA": 2.19, "HSE06": 3.68, "dielectric-dependent hybrid": 3.79}, {"member": "Zn", "note": "As the cell repeats, its added Ta and Zn atoms form endless sheets of sites under 4 Å apart. Its own record lists a doubt.", "r²SCAN+rVV10": 2.48, "PBEsol": 2.09, "LDA": 2.03, "HSE06": 3.64, "dielectric-dependent hybrid": 3.64}], "agreement": {"margin": 0.02, "all methods": {"on_each_member's_sign": {"agree": 7, "disagree": 0}, "on_each_pair's_order": {"agree": 17, "disagree": 0, "too_close_to_tell": 4}}, "PBEsol against r²SCAN+rVV10": {"on_each_member's_sign": {"agree": 7, "disagree": 0}, "on_each_pair's_order": {"agree": 19, "disagree": 0, "too_close_to_tell": 2}, "mean_difference": -0.391, "mean_absolute_difference_as_percent_of_the_mean_size": 16.2, "mean_absolute_difference_in_changes_between_members_as_percent_of_their_mean_size": 9.7}, "LDA against r²SCAN+rVV10": {"on_each_member's_sign": {"agree": 7, "disagree": 0}, "on_each_pair's_order": {"agree": 20, "disagree": 0, "too_close_to_tell": 1}, "mean_difference": -0.434, "mean_absolute_difference_as_percent_of_the_mean_size": 17.9, "mean_absolute_difference_in_changes_between_members_as_percent_of_their_mean_size": 17.2}, "HSE06 against r²SCAN+rVV10": {"on_each_member's_sign": {"agree": 7, "disagree": 0}, "on_each_pair's_order": {"agree": 19, "disagree": 0, "too_close_to_tell": 2}, "mean_difference": 1.11, "mean_absolute_difference_as_percent_of_the_mean_size": 45.7, "mean_absolute_difference_in_changes_between_members_as_percent_of_their_mean_size": 28.3}, "dielectric-dependent hybrid against r²SCAN+rVV10": {"on_each_member's_sign": {"agree": 7, "disagree": 0}, "on_each_pair's_order": {"agree": 19, "disagree": 0, "too_close_to_tell": 2}, "mean_difference": 1.18, "mean_absolute_difference_as_percent_of_the_mean_size": 48.9, "mean_absolute_difference_in_changes_between_members_as_percent_of_their_mean_size": 37.2}}}]}